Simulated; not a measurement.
{"material": "GaN with Sc on 33.3% of the cation sites, as a (0001) film at -1% biaxial strain", "series": ["GaN with n Sc on cation sites, in a cell of 48 formula units, as a film at -1% strain: the number n changes", "GaN with 16 Sc on cation sites, in a cell of 48 formula units, as a film: the strain changes", "GaN with 16 X on cation sites, in a cell of 48 formula units, as a film at -1% strain: the element X changes"], "method": "Plane-wave PAW DFT in our DFT code, with static nuclei, in a neutral periodic cell of 48 formula units, Ga32Sc16N48. Structures were searched with the learned potential PET-MAD, which also proposed the steps, and relaxed on r²SCAN+rVV10's forces at the k-point (¼, ¼, ¼). Values in r²SCAN, PBEsol and LDA are each relaxed again in that functional, on its own lattice, and HSE06's are single points on the r²SCAN+rVV10 structures. Energies, gaps and charges are taken on four k-points that include Γ, after a search for lower electronic states, which also tries spin in the main method, and in the others if the gap is narrow. A gap is between the last filled and the first empty level there, a defect's included. The smooth cutoff is centred at 570 eV, or 510 eV in HSE06. The film is a bulk cell with no surfaces, whose plane is held at this strain from the same composition's stress-free wurtzite phase (positive is tensile). Its height is free. The cations are in one fixed quasi-random arrangement. Coordinations are Hoppe's effective ones, with their weighted bond lengths. The layered structure is the wurtzite's own cell, relaxed with each column's mean buckling held at zero, so it needn't be a minimum. Two cells' levels are lined up by the mean electrostatic potential at their N atoms. There is no vibrational, surface or interface energy.", "known_errors": ["The checks against measurements give mean differences, for r²SCAN+rVV10 unless another method is named. Our marks were set beforehand. A value's is in brackets, and changes between compositions or stresses have to be within 50% of their size, with 80% going the right way.", "The lattice constant a, against AlScN and GaScN films: 0.8% off on 13 values (mark 1%); the changes are 31% off; 9 of 9 go the right way. This met our marks.", "The ratio c/a, against AlScN, AlBN, GaScN and ZnMgO films: 0.9% off on 20 values (mark 1.5%); the changes are 33% off; 12 of 12 go the right way. This met our marks.", "The HSE06 gap, against AlScN, AlBN, AlYN and ZnMgO films: 12% off on 13 values (mark 10%); the changes are 39% off; 7 of 8 go the right way. This missed our marks.", "The dopant's share past which rock salt is lower than wurtzite, against where it first appears in films: 33% off on 4 values (mark 25%). This missed our marks. It's 49% against 35 to 40% in AlScN, 37% against 58% in ZnMgO, and 19% against 30% in AlCrN.", "Other dopants weren't checked, nor the effects of vacancies or strain.", "VASP's r²SCAN+rVV10 differs by 1% on 7 energies (of 339 meV per formula unit on average).", "In undoped crystals, on 33 energies (of 350 meV per formula unit on average), the differences from the RPA are 3% for r²SCAN+rVV10, 5% for r²SCAN, 9% for PBEsol, 6% for LDA and 4% for HSE06.", "A doped cell's stress-free phases are searched twice, the second time harder. So a lower form may remain.", "Another quasi-random arrangement of the dopants changed 36 energies between phases by 5% on average, and 27 meV per formula unit at most."], "energy_over_the_wurtzite_phase_meV_per_formula_unit": {"layered hexagonal (held flat)": {"r²SCAN+rVV10": 380.8, "r²SCAN": 382.0, "PBEsol": 359.6, "LDA": 372.2, "HSE06": 387.7, "methods_agree_on_the_sign": "yes"}}, "lowest_of_these": {"r²SCAN+rVV10": "wurtzite", "r²SCAN": "wurtzite", "PBEsol": "wurtzite", "LDA": "wurtzite", "HSE06": "wurtzite"}, "changes": {"from": "GaN with Sc on 33.3% of the cation sites, as a (0001) film at 0% biaxial strain", "the layered hexagonal (held flat) phase's energy over the wurtzite phase's, in meV per formula unit": {"r²SCAN+rVV10": 60.9, "r²SCAN": 57.5, "PBEsol": 59.5, "LDA": 63.6, "HSE06": 58.5, "methods_agree_on_the_sign": "yes"}, "the wurtzite phase's gap, in eV": {"r²SCAN+rVV10": 0.14, "r²SCAN": 0.13, "PBEsol": 0.13, "LDA": 0.14, "HSE06": 0.15, "methods_agree_on_the_sign": "yes"}, "the wurtzite phase's last filled and first empty levels, in eV": {"HSE06": [-0.1, 0.05]}}, "phases": {"wurtzite": {"search": "PET-MAD relaxed 17 starts, of which 17 kept this phase, and r²SCAN+rVV10 refined 1.", "r²SCAN+rVV10": {"a_A": 3.266, "c_A": 5.245, "c_over_a": 1.606, "mean_u": 0.3818, "least_and_most_buckling_of_a_column_A": [0.5, 0.68], "volume_per_cation_site_A3": 24.23, "by_element": {"Ga": {"coordination": 4.0, "bond_A": 1.952, "bader_charge_e": 1.65}, "Sc": {"coordination": 4.0, "bond_A": 2.068, "bader_charge_e": 1.89}, "N": {"coordination": 3.9, "bond_A": 1.983, "bader_charge_e": -1.73}}, "mean_stress_in_the_plane_GPa": -3.1}, "r²SCAN": {"a_A": 3.271, "c_A": 5.26}, "PBEsol": {"a_A": 3.266, "c_A": 5.247}, "LDA": {"a_A": 3.237, "c_A": 5.197}, "gap_eV": {"r²SCAN+rVV10": 3.07, "r²SCAN": 3.07, "PBEsol": 2.62, "LDA": 2.82, "HSE06": 3.89}}, "layered hexagonal (held flat)": {"r²SCAN+rVV10": {"a_A": 3.266, "c_A": 4.921, "c_over_a": 1.507, "mean_u": 0.5, "least_and_most_buckling_of_a_column_A": [0.0, 0.0], "volume_per_cation_site_A3": 22.73, "by_element": {"Ga": {"coordination": 3.1, "bond_A": 1.848, "bader_charge_e": 1.68}, "Sc": {"coordination": 3.9, "bond_A": 2.027, "bader_charge_e": 1.87}, "N": {"coordination": 3.1, "bond_A": 1.892, "bader_charge_e": -1.74}}, "mean_stress_in_the_plane_GPa": -25.7}, "r²SCAN": {"a_A": 3.271, "c_A": 4.979}, "PBEsol": {"a_A": 3.266, "c_A": 4.91}, "LDA": {"a_A": 3.237, "c_A": 4.844}, "gap_eV": {"r²SCAN+rVV10": 2.61, "r²SCAN": 2.6, "PBEsol": 2.16, "LDA": 2.21, "HSE06": 3.37}, "last_filled_and_first_empty_levels'_shifts_from_the_wurtzite_phase_eV": {"HSE06": [0.83, 0.31]}}}, "r²SCAN+rVV10_structure_of_the_wurtzite_phase": {"cell_A": [[9.798, 0.0, 0.0], [0.0, 11.314, 0.0], [0.0, 0.0, 10.489]], "fractional_positions": {"Ga": "0.9987 0.0076 0.9993; 0.1667 0.2455 0.9997; 0.9982 0.1618 0.2502; 0.9949 0.0051 0.5019; 0.1572 0.2528 0.5012; 0.9959 0.1691 0.7510; 0.1646 0.4145 0.7520; 0.9949 0.6691 0.2557; 0.1595 0.9218 0.2537; 0.9937 0.4966 0.5068; 0.9964 0.6678 0.7464; 0.1613 0.9199 0.7497; 0.3328 0.1678 0.2580; 0.5052 0.4103 0.2555; 0.5079 0.2490 0.4997; 0.3369 0.4970 0.0051; 0.5015 0.7480 0.9981; 0.5073 0.9191 0.2552; 0.5090 0.7502 0.5041; 0.5037 0.9141 0.7469; 0.8324 0.2475 0.9988; 0.6692 0.1624 0.2560; 0.6722 0.9983 0.5026; 0.8327 0.2488 0.5032; 0.6722 0.1648 0.7477; 0.8325 0.4145 0.7501; 0.6621 0.4992 0.9987; 0.8360 0.9193 0.2552; 0.6745 0.5011 0.5041; 0.8309 0.7509 0.5039; 0.6720 0.6685 0.7499; 0.8377 0.9202 0.7472", "Sc": "0.1624 0.4114 0.2440; 0.9975 0.4964 0.9889; 0.1595 0.7541 0.0011; 0.1597 0.7524 0.4958; 0.3324 0.9990 0.0055; 0.5012 0.2533 0.0034; 0.3358 0.9999 0.4875; 0.3301 0.1640 0.7410; 0.5053 0.4172 0.7449; 0.3370 0.6706 0.2435; 0.3334 0.4963 0.4929; 0.3335 0.6682 0.7519; 0.6696 0.0002 0.9971; 0.8309 0.4127 0.2497; 0.8325 0.7535 0.9949; 0.6685 0.6684 0.2501", "N": "0.9976 0.0009 0.1876; 0.1652 0.2354 0.1867; 0.9956 0.1674 0.4380; 0.1522 0.4146 0.4409; 0.9994 0.0056 0.6882; 0.1531 0.2540 0.6870; 0.9991 0.1713 0.9382; 0.1775 0.4096 0.9420; 0.9962 0.5095 0.1854; 0.1568 0.7566 0.2024; 0.9862 0.6588 0.4427; 0.1526 0.9254 0.4375; 0.9988 0.4996 0.6971; 0.1575 0.7552 0.6958; 0.9973 0.6657 0.9298; 0.1575 0.9260 0.9361; 0.3352 0.0001 0.2108; 0.5020 0.2445 0.2033; 0.3314 0.1812 0.4464; 0.5158 0.4127 0.4433; 0.3334 0.9876 0.6876; 0.5105 0.2432 0.6857; 0.3298 0.1682 0.9387; 0.4985 0.4237 0.9410; 0.3426 0.4916 0.1955; 0.5050 0.7628 0.1829; 0.3427 0.6732 0.4434; 0.5158 0.9113 0.4403; 0.3248 0.4959 0.6893; 0.5117 0.7513 0.6892; 0.3351 0.6626 0.9546; 0.4997 0.9081 0.9326; 0.6700 0.0004 0.1973; 0.8333 0.2387 0.1859; 0.6705 0.1630 0.4428; 0.8330 0.4130 0.4488; 0.6698 0.9995 0.6905; 0.8334 0.2500 0.6895; 0.6721 0.1702 0.9327; 0.8201 0.4099 0.9374; 0.6588 0.4955 0.1847; 0.8404 0.7582 0.1930; 0.6700 0.6652 0.4479; 0.8356 0.9165 0.4432; 0.6796 0.5069 0.6889; 0.8344 0.7542 0.6920; 0.6601 0.6616 0.9375; 0.8437 0.9245 0.9315"}}, "run_times": ["one phase's search with PET-MAD, and its r²SCAN+rVV10 relaxations in our DFT code (96 atoms): 135 s on 4 vCPUs (AMD EPYC).", "one phase's search with PET-MAD, and its r²SCAN+rVV10 relaxations in our DFT code (96 atoms): 121 s on 8 vCPUs (AMD EPYC).", "one phase's r²SCAN+rVV10 relaxations in our DFT code as a clamped film, with starts and steps from PET-MAD (96 atoms): 127 s on 8 vCPUs (AMD EPYC).", "one route's r²SCAN+rVV10 relaxations and elastic bands in our DFT code, with starts and steps from PET-MAD (96 atoms): 579 s on 8 vCPUs (Intel Xeon).", "r²SCAN+rVV10 single points in our DFT code, with a search for lower electronic states and Bader charges (96 atoms): 1,061 s on 8 vCPUs (Intel Xeon).", "the phases, bands and saddle relaxed again in r²SCAN, in our DFT code, with steps from PET-MAD (96 atoms): 546 s on 8 vCPUs (AMD EPYC).", "r²SCAN single points in our DFT code, with a search for lower electronic states (96 atoms): 352 s on 8 vCPUs (Intel Xeon).", "the phases, bands and saddle relaxed again in PBEsol, in our DFT code, with steps from PET-MAD (96 atoms): 419 s on 8 vCPUs (Intel Xeon).", "PBEsol single points in our DFT code, with a search for lower electronic states (96 atoms): 81 s on 8 vCPUs (Intel Xeon).", "the phases, bands and saddle relaxed again in LDA, in our DFT code, with steps from PET-MAD (96 atoms): 477 s on 8 vCPUs (Intel Xeon).", "LDA single points in our DFT code, with a search for lower electronic states (96 atoms): 66 s on 8 vCPUs (AMD EPYC).", "HSE06 single points in our DFT code, with a search for lower electronic states (96 atoms): 995 s on 16 vCPUs (Intel Xeon)."]}